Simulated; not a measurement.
{"what": "Modifying a surface, as before an etch: added Br, on bare Cu(110)", "coverage": "8 Br atoms in the cell, which is 11.2 per nm², or 1 for each (1×1) cell of the unreconstructed face", "series": "The coverage changes, through 1, 2, 4, 6, 8 and 12 in the cell.", "method": "Plane-wave PAW DFT in our DFT code, with a smooth cutoff centred on 570 eV, a Γ-centred 3×5 mesh, a dipole correction, and Gaussian smearing of 0.2 eV, extrapolated to zero. Slabs and gases were relaxed in r²SCAN+rVV10. RPBE and rev-vdW-DF2 are single points on the r²SCAN+rVV10 structures and lattice, and of those only rev-vdW-DF2 has dispersion. The cell keeps the untreated lattice, so a modified layer can be strained. Energies have no zero-point, thermal or spin–orbit terms, and none is a barrier. Each slab's energy had a search for lower electronic states, spin-polarised ones included. Each gas is the lowest of a few shapes, in each functional's own lowest spin, which needn't be the measured ground state.", "starting_surface": "Cu₆₄, over 71.7 Å². The slab was cut from the bulk crystal, with 8 atomic layers. The lowest 3 are held at the bulk's places.", "search": "Basin hopping with short anneals, on the learned potentials PET-MAD-XS and PET-MAD-S (1.6), which have no spin, tried 12,358 structures, with the added atoms on the surface, in its bonds and beneath it. From the lowest, 400 more were tried on another learned potential. In at least one round the lowest there didn't count, as part of its layer had come off or stood too high. The lowest structures at a lower coverage (repeated at other sites) and with other added elements were also tried here, first on a learned potential. The surface's own atoms could move, but none was added or lost. A structure didn't count if a molecule had come off, if two like added atoms had bonded, if one lay among the held atoms, or if it stood over 6 Å above the starting top. DFT calculated 20 of them and relaxed 5, with PET-MAD-S choosing the optimiser's steps. DFT ranked them without spin, apart from the few that had a search for lower states, and then tried 18 of the others again with spin. The lowest in this cell needn't be the real surface's form, nor one that it can reach.", "known_errors": "This kind's check against measurements passed for structures, and missed for energies and levels. In r²SCAN+rVV10, 25 bond lengths of adatoms on metals, Si and Ge were off by a mean 1.3% (0.03 Å), and the commonest site was right in all 30 layers, though for I on Ni(100) the lowest structure was a rebuilt one, and not the measured overlayer. It overbound H, O, Cl and I on metals by a mean 12% of the bond to the free atom (0.41 eV in 14 cases, against a mark of 8%), and by 28% in the four with a halogen. On those 14, rev-vdW-DF2 erred by 12% and RPBE by 5%. They take the lowest calculated coverage, which can be below the measured one. In r²SCAN+rVV10, eight changes of a work function, ionisation energy or electron affinity were off by a mean 38% (0.51 eV, against a mark of 25%), and 11 of 12 measured signs were right. The largest error was 87% (2.6 eV), for O on diamond, where the search found a rebuilt layer that the real surface needn't have. Against nine measured enthalpies of reactions among main-group gases, the bare electronic energies were off by a mean 2% (0.16 eV) in r²SCAN+rVV10, 8% in RPBE, 5% in rev-vdW-DF2 and 2% in HSE06. Against four of tungsten's fluorides, which also lack spin–orbit coupling, r²SCAN+rVV10 overbound by a mean 7% (0.9 eV). Removal energies haven't been checked against measurements, and aren't etch rates. They can jump by several eV between coverages, with how well the hole heals. Of about 1,600 whose remaining atoms another calculation also reached, a fifth were over 10% lower with the rest in its lowest known form. RPBE's removal energies can be far below the others'. In one test each on Si, TiN and HfO₂, relaxing the slabs in RPBE at its own volume raised them by 1, 5 and 19% (up to 0.65 eV), which closed under a fifth of that difference. A second search, twice as hard and from another seed, ended over 0.05 eV a cell above or below the first in 3 of 78 plain overlayers, and in 33 of 76 rebuilt layers. Those 33 differed by a median 3% of the mean reaction energy (0.04 eV), and four by over 10%. On the same structures and one k-point, VASP differed from our DFT code by a mean 0.7% in both 173 reaction energies (0.01 eV) and 100 removal energies (0.03 eV). Lower structures can still have been missed. A rebuilt layer's shift of levels depends on the structure that its search ended in, which all the methods share. In 76 such layers a second search moved it by a mean 22% (0.24 eV) in r²SCAN+rVV10, and by up to 2 eV, with a change of sign. It moved 78 plain overlayers' shifts by a mean 4%, and seven of those by 0.05 to 0.5 eV.", "lowest_structure_in_r²SCAN+rVV10": "Back bonds broken in the cell: 13. Added atoms that lie beneath a neighbour: 3. Atoms other than H, N, O, S and halogens that lie over 1.2 Å from the starting places that they best match: 2 Cu (up to 5.2 Å; 2 lifted by over 1.5 Å, and at most 3.6).", "reaction_energies_eV (negative is downhill)": [{"reaction": "1/2 Br₂(g) → Br(surface)", "mean_from_the_starting_surface": {"r²SCAN+rVV10": -1.76, "RPBE": -1.03, "rev-vdW-DF2": -1.49}, "methods_on_its_sign": "they agree", "mean_from_6_to_8_in_the_cell": {"r²SCAN+rVV10": -0.68, "RPBE": -0.59, "rev-vdW-DF2": -0.64}}, {"reaction": "Br(g) → Br(surface)", "mean_from_the_starting_surface": {"r²SCAN+rVV10": -2.92, "RPBE": -2.15, "rev-vdW-DF2": -2.73}, "methods_on_its_sign": "they agree"}, {"reaction": "HBr(g) → Br(surface) + 1/2 H₂(g)", "mean_from_the_starting_surface": {"r²SCAN+rVV10": -1.23, "RPBE": -0.56, "rev-vdW-DF2": -1.04}, "methods_on_its_sign": "they agree"}], "taking_off_an_atom": {"about": "The energy to take one atom of the surface into the gas, alone or with ligands from within 5 Å. PET-MAD-S ranked up to 12 unlike atoms that have enough within that reach, mostly with only their own and the nearest others, and DFT relaxed what the easiest of those left behind. That had no further search, so each value is an upper bound on its reaction's energy in this cell. A lone atom was taken from a modified site. Bonds and moves are net changes, since a like atom can drop into the hole. Only these products were tried.", "from_this_surface": [{"leaves_as": "Cu(g)", "its_unpaired_electrons_in_r²SCAN+rVV10": 1, "energy_eV": {"r²SCAN+rVV10": 4.3, "RPBE": 3.01, "rev-vdW-DF2": 3.73}, "methods_on_the_sign": "they agree", "bonds_cut": {"Cu–Cu": 7, "Cu–Br": 2}, "atoms_tried": 6, "largest_move_of_the_rest_Å": 0.18}, {"leaves_as": "CuBr(g)", "its_unpaired_electrons_in_r²SCAN+rVV10": 0, "energy_eV": {"r²SCAN+rVV10": 3.19, "RPBE": 1.87, "rev-vdW-DF2": 2.73}, "methods_on_the_sign": "they agree", "bonds_cut": {"Cu–Br": 4}, "net_bonds_gained_by_the_rest": {"Cu–Br": 1}, "its_ligands": "It had 1 of its 1 ligand already.", "atoms_tried": 6, "largest_move_of_the_rest_Å": 1.76}, {"leaves_as": "CuBr₂(g)", "its_unpaired_electrons_in_r²SCAN+rVV10": 1, "energy_eV": {"r²SCAN+rVV10": 1.63, "RPBE": 0.72, "rev-vdW-DF2": 1.47}, "methods_on_the_sign": "they agree", "bonds_cut": {"Cu–Br": 4}, "net_bonds_gained_by_the_rest": {"Cu–Br": 2, "Cu–Cu": 3}, "its_ligands": "It had 2 of its 2 ligands already.", "atoms_tried": 6, "largest_move_of_the_rest_Å": 2.65, "with_the_rest_in_its_lowest_known_form": {"about": "Another calculation reached a lower structure of the remaining atoms, by taking Cu off the surface with added Br (6 in the cell). Getting there from this one may take several hops, which weren't calculated.", "energy_eV": {"r²SCAN+rVV10": 1.46, "RPBE": 0.74, "rev-vdW-DF2": 1.36}}}], "from_the_starting_surface": [{"leaves_as": "Cu(g)", "its_unpaired_electrons_in_r²SCAN+rVV10": 1, "energy_eV": {"r²SCAN+rVV10": 4.51, "RPBE": 3.31, "rev-vdW-DF2": 3.91}, "methods_on_the_sign": "they agree", "bonds_cut": {"Cu–Cu": 7}, "atoms_tried": 3, "largest_move_of_the_rest_Å": 0.06}]}, "the_modified_layer": {"about": "All in r²SCAN+rVV10, as means over each group. For the surface's own atoms, two numbers are the values before and after the modification. Bonds are judged by distance. A back bond joins two of the starting surface's atoms, other than H and terminal groups, and counts as broken once it's 25% longer or another atom has gone into it. ICOHP (more negative for a stronger covalent bond, and not a bond energy) and the bond order ICOBI come from our DFT code's own, still provisional projection, and compare only between bonds of the same elements. Bader's charges are left out where their basins are in doubt. Löwdin's depend on the projection, and show only trends.", "added_atoms": [{"atoms": "3 Br, bonded to 2 Cu", "height_over_those_Å": 1.09, "Bader_charge_e": -0.45, "Löwdin_charge_e": -0.43, "Br–Cu": {"length_Å": 2.355, "range_Å": [2.31, 2.44], "ICOHP_eV": -1.89, "ICOBI": 0.29}}, {"atoms": "2 Br, bonded to 4 Cu", "height_over_those_Å": 1.65, "Bader_charge_e": -0.43, "Löwdin_charge_e": -0.41, "Br–Cu": {"length_Å": 2.562, "range_Å": [2.47, 2.66], "ICOHP_eV": -0.97, "ICOBI": 0.14}}, {"atoms": "2 Br, bonded to 3 Cu, with at least one of those over 0.6 Å above it", "height_over_those_Å": 0.5, "Bader_charge_e": -0.45, "Löwdin_charge_e": -0.43, "Br–Cu": {"length_Å": 2.467, "range_Å": [2.43, 2.5], "ICOHP_eV": -1.28, "ICOBI": 0.18}}, {"atoms": "1 Br, bonded to 4 Cu, with at least one of those over 0.6 Å above it", "height_over_those_Å": 0.32, "Bader_charge_e": -0.48, "Löwdin_charge_e": -0.47, "Br–Cu": {"length_Å": 2.61, "range_Å": [2.35, 2.77], "ICOHP_eV": -1.01, "ICOBI": 0.15}}], "lowest_and_highest_added_atom_over_the_starting_top_Å": [0.42, 4.94], "mean_distance_to_the_nearest_like_added_atom_Å": {"Br": 3.57}, "the_surface's_atoms": [{"atoms": "5 Cu, bonded to 1 Br of the added atoms", "rise_Å": -0.04, "Bader_charge_e": [-0.01, 0.13], "change_of_Löwdin_charge_e": 0.11, "back_bonds_an_atom": {"before": 10.2, "kept": 9.0, "broken": 1.2}, "kept_back_bonds": {"to": "Cu", "length_Å": [2.511, 2.514], "ICOHP_eV": [-0.84, -0.83], "ICOBI": [0.114, 0.116]}}, {"atoms": "4 Cu, bonded to 2 Br of the added atoms", "rise_Å": 0.07, "Bader_charge_e": [0.0, 0.25], "change_of_Löwdin_charge_e": 0.25, "back_bonds_an_atom": {"before": 7.0, "kept": 6.5, "broken": 0.5}, "kept_back_bonds": {"to": "Cu", "length_Å": [2.471, 2.521], "ICOHP_eV": [-0.92, -0.84], "ICOBI": [0.14, 0.127]}}, {"atoms": "1 Cu, bonded to 3 Br of the added atoms", "rise_Å": 0.16, "Bader_charge_e": [0.0, 0.3], "change_of_Löwdin_charge_e": 0.27, "back_bonds_an_atom": {"before": 7.0, "kept": 7.0}, "kept_back_bonds": {"to": "Cu", "length_Å": [2.474, 2.559], "ICOHP_eV": [-0.93, -0.74], "ICOBI": [0.142, 0.115]}}, {"atoms": "2 lifted Cu, bonded to 4 Br of the added atoms", "rise_Å": 3.63, "Bader_charge_e": [0.0, 0.62], "change_of_Löwdin_charge_e": 0.52, "size_of_the_Hirshfeld_moment_μB": [0, 0.1], "back_bonds_an_atom": {"before": 7.0, "kept": 0.0, "broken": 7.0}}], "broken_back_bonds_in_the_cell": 13, "the_cell's_net_and_summed_absolute_moments_μB": {"after": [0.29, 0.3]}}, "levels_eV": {"work_function_before_and_after": {"r²SCAN+rVV10": [4.54, 5.96], "RPBE": [4.3, 5.67], "rev-vdW-DF2": [4.73, 5.97]}, "its_change": {"r²SCAN+rVV10": 1.42, "RPBE": 1.37, "rev-vdW-DF2": 1.25}}, "other_structures": {"others_that_r²SCAN+rVV10_relaxed_to_within_0.01_to_0.2_eV_a_cell": 1, "some_with_other_sites_or_bonds (which needn't be the next lowest)": [{"r²SCAN+rVV10_energy_above_this_one_eV_a_cell": 0.23, "added_atoms": "4 Br bonded to 3 Cu, with at least one of those over 0.6 Å above it; 2 Br bonded to 2 Cu; 2 Br bonded to 3 Cu. Broken bonds of the surface's own: 14."}, {"r²SCAN+rVV10_energy_above_this_one_eV_a_cell": 1.56, "added_atoms": "4 Br bonded to 2 Cu; 4 Br bonded to 5 Cu. Broken bonds of the surface's own: 0."}]}, "structure": {"about": "Relaxed in r²SCAN+rVV10, in Cartesian Å, and without its 32 deepest atoms.", "cell": [[10.07, 0.0, 0.0], [0.0, 7.121, 0.0], [0.0, 0.0, 28.0]], "added": ["Br 1.68 3.56 15.67", "Br 9.54 0.00 14.70", "Br 9.17 3.56 12.90", "Br 2.41 5.36 12.49", "Br 2.41 1.76 12.49", "Br 6.08 1.77 12.15", "Br 6.08 5.35 12.15", "Br 9.30 7.12 11.15"], "others": ["Cu 0.76 5.24 14.36", "Cu 0.75 1.89 14.35", "Cu 7.59 3.56 10.89", "Cu 2.49 0.00 10.81", "Cu 2.47 3.56 10.80", "Cu 4.97 3.56 10.79", "Cu 5.04 7.12 10.78", "Cu 10.05 3.56 10.72", "Cu 6.30 5.34 9.54", "Cu 6.30 1.78 9.54", "Cu 8.80 5.37 9.54", "Cu 8.80 1.75 9.54", "Cu 3.77 5.35 9.53", "Cu 3.77 1.77 9.53", "Cu 1.26 5.34 9.51", "Cu 1.26 1.78 9.51", "Cu 7.57 3.56 8.35", "Cu 2.53 3.56 8.30", "Cu 10.07 3.56 8.30", "Cu 5.01 3.56 8.29", "Cu 2.53 0.00 8.29", "Cu 5.03 7.12 8.29", "Cu 7.53 0.00 8.26", "Cu 0.02 0.00 8.25", "Cu 6.30 1.79 7.05", "Cu 6.30 5.33 7.05", "Cu 8.81 5.34 7.03", "Cu 8.81 1.78 7.03", "Cu 1.26 1.78 7.02", "Cu 1.26 5.34 7.02", "Cu 3.78 1.78 7.01", "Cu 3.78 5.34 7.01"]}, "run_times": ["r²SCAN+rVV10 relaxation of the starting surface in our DFT code, with other functionals' single points (64 atoms): 1,625 s on 16 vCPUs (AMD EPYC).", "r²SCAN+rVV10 relaxations of a gas in our DFT code, with other functionals' single points, 7 runs (1 to 3 atoms): 29 to 1,428 s each on 8 vCPUs (AMD EPYC, Intel Xeon).", "relaxations with the treatment undone, on the learned potential PET-MAD-S (1.6): 25 s on 32 vCPUs (AMD EPYC).", "r²SCAN+rVV10 relaxations of the surfaces that products leave behind, in our DFT code, with other functionals' single points, 2 runs (63 to 70 atoms): 877 to 3,142 s each on 32 vCPUs (AMD EPYC).", "basin hopping on the learned potentials PET-MAD-XS and PET-MAD-S (1.6), 2 runs (72 atoms): 1,024 to 1,058 s each on 16 vCPUs (Intel Xeon).", "random changes to structures, with no calculation, 2 runs: 6 to 10 s each on 4 vCPUs (Intel Xeon).", "relaxations with a learned potential, and not DFT, 4 runs (72 atoms): 2 to 31 s each on one shared H100.", "r²SCAN+rVV10 relaxations of a coverage's candidates in our DFT code, with other functionals' single points, 2 runs (72 atoms): 2,903 to 9,664 s each on 32 vCPUs (Intel Xeon)."]}